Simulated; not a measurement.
{"fragment": "Ni(cyclo[CCHCHCHCH])(NO)", "formula": "NiC5H4NO", "face": "Ni(111)", "about": "Part of a network of reactions for the thermal atomic layer deposition of Ni on itself. The slab was cut from the crystal at rev-vdW-DF2's lattice (a = 3.497 Å), and is 6.1 Å thick, with its lowest 50% of atoms held. It's a magnet in rev-vdW-DF2, with up to 0.7 μB on an atom, and the learned potentials that proposed its structures take no spin. In rev-vdW-DF2's tests of this slab with Cl, CO and an adatom, a finer k-mesh than the energies' moved an energy of adsorption by up to 0.01 eV (0.8%), a wider cell (where the site was the same) by 0.007 eV (0.4%), and more held layers by 0.01 eV (0.6%), where the percentages are of those energies' mean size. r²SCAN+rVV10 makes the clean slab a stronger magnet than rev-vdW-DF2 does (0.81 μB an atom against 0.65), and can stand apart on it: counted from CH₄ and H₂, it puts a C atom 0.48 eV higher, against at most 0.13 on the pure metals without spin.", "method": "Plane-wave PAW DFT. rev-vdW-DF2 made the structures and vibrations, from starts that learned potentials proposed, and r²SCAN+rVV10, optB88-vdW and RPBE are single points on those structures. optB88-vdW is close kin to rev-vdW-DF2, so their agreement shows little, and RPBE has no dispersion, so it binds large fragments too weakly. A star marks what is adsorbed. Each fragment is alone in its cell on a clean face, where a film that grows is crowded and rough. Energies are electronic, with no zero-point energy unless they say so. The slab is Ni64, with its lowest 32 atoms held, in a cell of 0.85 nm² by 22.5 Å, with a dipole correction. Its k-mesh is 2×2 shifted for structures and 3×3 shifted for energies, which are extrapolated from a Gaussian smearing of 0.2 eV. Each energy had a search for lower electronic states. rev-vdW-DF2's also tested for a magnet, and the other methods have spin only where it found one. Free molecules and solids were relaxed in rev-vdW-DF2 too, in cells and meshes of their own, and each method has one cutoff for them and the slab. Atoms count as bonded within 1.22 times the sum of their covalent radii plus 0.1 Å, and hollows of different stacking aren't told apart. Wavenumbers are with the slab held still, so by the reduced mass the stretch of a bond to one of its atoms is too low, by up to about half where that atom is much the lighter.", "search": "The learned potential PET-MAD relaxed 112 starts, which were made by docking it at random sites. It then tried 96 changes to the lowest. Another learned potential relaxed 144 more starts. DFT relaxed 5 of the proposed structures.", "known_errors": ["Against 9 binding energies of H, O and small molecules on Ru, Rh and Ir, derived from measurements, the mean absolute error was 0.33 eV (29% of the mean size) in rev-vdW-DF2, 0.49 (43%) in r²SCAN+rVV10, 0.33 (29%) in optB88-vdW and 0.29 (25%) in RPBE. In rev-vdW-DF2, all of them were too strong. RPBE's error is mostly that of NH₃ and two alkanes, which it binds too weakly or not at all. In rev-vdW-DF2, 7 differences between them of over 0.2 eV (0.61 on average) were 25% off, and 100% had the right sign. So rev-vdW-DF2 missed our pass mark (0.2 eV and 25%, with differences under 50% off and 85% right in sign). Trends between faces are barely tested. No measured case had a halogen, a precursor or a large ligand, or was on Mo or a compound.", "In all 26 whole reactions that were checked against tabulated enthalpies (of metal halides, carbonyls and RuO₄), all four methods put the way from the gaseous precursor to the film too far uphill, by a mean 1.6 to 1.9 eV a molecule (47% to 57% of the mean size). Their spread doesn't show this error, and how it's shared among the steps is unknown.", "A random 75 early fragments were searched again, about three times as hard and from another seed. In rev-vdW-DF2 that found a state over 0.1 eV lower (3% of a mean formation energy) in 6 of them, by at most 0.8 eV. The larger ones among them had had about 50 to 65 starts on PET-MAD, where later ones have 112."], "first_starts_that_became_something_else_on_PET-MAD": {"Ni(cyclo[CCCHCHCH])(NO)* + H*": 2}, "formation_energy_eV": {"reaction": "Ni(solid) + 5 CH4(g) + NH3(g) + H2O(g) → Ni(cyclo[CCHCHCHCH])(NO)* + 10.5 H2(g)", "rev-vdW-DF2": 6.97, "r²SCAN+rVV10": 7.96, "optB88-vdW": 6.98, "RPBE": 9.63, "range": "2.66 eV, 34% of their mean size (0.99 eV without RPBE)", "signs": "agree"}, "in_rev-vdW-DF2": {"bonded": "Ni to 3 Ni; C to 1 Ni (×5); N to 3 Ni", "bonds_to_the_slab_Å": {"Ni1–Ni(s)": [2.43, 2.44, 2.47], "C2–Ni(s)": [2.06], "C3–Ni(s)": [2.07], "C5–Ni(s)": [2.07], "C7–Ni(s)": [2.11], "C9–Ni(s)": [1.98], "N11–Ni(s)": [1.83, 1.83, 1.85]}, "own_bonds_Å": {"Ni1–C2": 1.89, "C2–C3": 1.48, "C3–C5": 1.44, "C5–C7": 1.46, "C2–C9": 1.48, "C7–C9": 1.47, "Ni1–O12": 1.92, "N11–O12": 1.3}, "bader_charge_e": -0.98, "bader_charges_e": {"Ni1": 0.43, "C2": -0.3, "C3": -0.14, "C5": -0.11, "C7": -0.13, "C9": -0.13, "N11": -0.32, "O12": -0.55}, "work_function_eV": {"clean": 5.33, "with_it": 4.57}, "d_band_centre_of_the_bonded_atoms_when_clean_eV": -1.46, "moment_of_the_cell_μB": {"clean": 41.45, "with_it": 39.05}, "largest_move_of_a_slab_atom_Å": 0.18, "wavenumbers_cm-1": "76 102 106 181 187 243 284 286 322 357 363 388 449 495 565 582 700 753 768 781 815 855 940 952 997 1019 1085 1108 1213 1238 1298 1315 3037 3053 3063 3091", "poses_and_their_eV_above_it_on_the_structures_mesh": [["Ni to 3 Ni; C to 1 Ni (×5); N to 3 Ni", 0.0], ["Ni to 3 Ni; C to 1 Ni (×5); N to 3 Ni", 0.02], ["Ni to 3 Ni; C to 1 Ni (×5); N to 3 Ni", 0.05], ["Ni to 3 Ni; C to 1 Ni (×5); N to 3 Ni", 0.08], ["Ni to 3 Ni; C to 1 Ni (×5); N to 3 Ni", 0.29]], "structure_Å": "Ni1 0.00 0.00 2.00; C2 -1.88 0.08 1.86; C3 -2.89 -0.99 1.97; H4 -2.65 -2.01 2.29; C5 -4.20 -0.41 2.09; H6 -5.07 -0.92 2.51; C7 -4.08 1.04 2.06; H8 -4.78 1.70 2.59; C9 -2.64 1.34 1.98; H10 -2.22 2.26 2.39; N11 2.35 0.00 1.20; O12 1.87 0.05 2.41; Ni(s) -1.28 -0.73 0.06; Ni(s) 1.18 -0.77 0.03; Ni(s) -0.03 1.44 0.00; Ni(s) -3.79 -0.83 0.11; Ni(s) -4.90 1.42 0.16; Ni(s) -2.49 1.45 0.01; Ni(s) 3.65 -0.78 0.14; Ni(s) 2.46 1.43 0.06"}, "notes_on_the_results": {"doubts": ["It has a ligand that touches its Ni only by another atom than the usual N, which is 2.48 Å away.", "It has a ring that lies on the slab, and holds its Ni by only one carbon, so it's well on the way to splitting."]}, "run_times": ["a search for a fragment's poses with the learned potential PET-MAD (76 atoms): 1,208 s on 16 vCPUs (Intel Xeon).", "relaxations with a learned potential, and not DFT (76 atoms): 23 s on one shared H100.", "rev-vdW-DF2 relaxation of a slab, 6 runs (64 to 76 atoms): 78 to 518 s each on 16 vCPUs (AMD EPYC, Intel Xeon).", "rev-vdW-DF2 single point on a slab, with a search for lower electronic states, 3 runs (64 to 76 atoms): 145 to 484 s each on 16 vCPUs (AMD EPYC, Intel Xeon).", "r²SCAN+rVV10 single point on a slab, with a search for lower electronic states, 2 runs (64 to 76 atoms): 550 to 740 s each on 16 vCPUs (Intel Xeon).", "optB88-vdW single point on a slab, with a search for lower electronic states, 2 runs (64 to 76 atoms): 158 to 559 s each on 16 vCPUs (AMD EPYC, Intel Xeon).", "RPBE single point on a slab, with a search for lower electronic states, 2 runs (64 to 76 atoms): 167 to 316 s each on 16 vCPUs (Intel Xeon).", "rev-vdW-DF2 force constants of an adsorbate by finite differences in the DFT code, 2 runs (76 atoms): 1,265 to 1,715 s each on 16 vCPUs (Intel Xeon)."]}